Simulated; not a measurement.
{"material": "amorphous SiO₂/largely crystalline HfO₂ with an oxide layer of 50% B and 50% V", "family": "dipole layers between amorphous silica and largely crystalline hafnia", "design": {"dopant": "B", "codopant": "V", "share": 50}, "added_cations_1e14_per_cm2": {"B": 3.63, "V": 3.63}, "method": "Learned potentials made this structure. NEP89 quenched the two films, and PET-MAD relaxed them, and then, with every mass set to 25 u, melted the middle of the stack at 5000 K, held it at 3200 K for 4.5 ps, cooled it to 1400 K in 9 ps and then to 100 K, and relaxed it. r²SCAN at 500 eV (PAW, Γ point, dipole correction) then relaxed it for up to 12 steps, towards 0.12 eV/Å. Atoms tagged 0 stayed where the potentials put them, and those tagged 2 moved as one body. The undoped stacks' and crystalline oxides' values were calculated beforehand in the DFT code, with the same PAW files. A threshold shift is the vacuum step of a blank, which is the same stack with a layer of HfO₂, less this stack's.", "check_against_measurements": "This method missed its check: for six elements, differences between mean shifts were 0.32 V off, where 0.25 was allowed and predicting no change gives 0.44. That supports a large change's direction, and not its size. The other quantities are unchecked. No measured shift was compared for B. No measured shift was compared for V.", "limits": "There is no silicon channel, gate metal or fixed charge, and the layer was put at the interface by hand. The potentials have no explicit long-range electrostatics. PET-MAD's energies favour large dipoles more than r²SCAN's do, so it probably exaggerates differences between layers. The slab's free faces can set its gap. The melt's height is fixed by an assumed volume for each oxide, which the added thickness mostly repeats.", "note": "This is one small glass. Its step scatters from glass to glass by 0.6 to 1.2 V, depending on the layer, so only the mean of many is a prediction. A state's shares are as the DFT code divides it among the atoms, and another division would give other shares.", "zero_of_the_shifts": "The blank only adds HfO₂ to HfO₂, which should shift nothing, yet its vacuum step lies 0.26 ± 0.05 V from that of the stack with no layer, for an unknown cause. So the zero of these shifts is unsure by about that much, and those from the blank were mostly more negative than the measured ones. This layer's mean shift is negative from the blank and positive from the stack with no layer, so the calculation doesn't show which way it moves a threshold.", "threshold_shift_of_all_cells_V": {"mean": -0.164, "standard_error": 0.074, "cells": 119, "mean_from_the_stack_with_no_layer": 0.111}, "r2SCAN": {"vacuum_step_hafnia_less_silica_eV": -1.357, "slab_gap_eV": 2.432, "highest_filled_state_shares": {"Si": 0.0, "O": 0.95, "Hf": 0.05, "B": 0.0, "V": 0.0}, "lowest_empty_state_shares": {"Si": 0.02, "O": 0.27, "Hf": 0.0, "B": 0.0, "V": 0.71}, "threshold_shift_V": -0.151, "largest_force_left_eV_per_angstrom": 0.047, "dopants": {"B": {"effective_coordination_number": 2.99, "oxygen_bond_angstrom": 1.363, "share_of_its_oxygens_on_Si": 0.4, "share_of_its_oxygens_on_Hf": 0.2}, "V": {"effective_coordination_number": 3.65, "oxygen_bond_angstrom": 1.703, "share_of_its_oxygens_on_Si": 0.31, "share_of_its_oxygens_on_Hf": 0.31}}, "Si_O_Si_bridges": 43, "oxygens_on_one_Si": 10, "O_O_bonds": 0}, "structure_from_the_learned_potentials": {"cell_angstrom": [10.5, 10.5, 30.0], "elements": "Si O O O O O O Si O Si O O Si O Si Si O O O O O O O Si O Si Si Si O Si O O Si O Si O O O Si Si O O O O O O Si Si O O O O O O Si Si O O O O O Si Si O O O O Si O Si O Si O Hf Hf O Hf Hf Hf O O Hf Hf O O Hf Hf O Hf O O O O O O O Hf O Hf Hf O O O Hf O O O O O O Hf O O Hf O O O Hf O O O Hf O O O Hf O Hf O O O O O O O Hf Hf O Hf Hf O O O O B O O O O O O B V V O O B O V O O O O B O O V O", "tags": "000101010101000101100110101010011100000101101001111000110010110010111110122221212221221211212122211112212211221111111222222112211121212112212111111111111111111111111111", "positions_angstrom": [[4.192, 7.309, 6.611], [10.113, 2.678, 7.287], [5.676, 0.878, 5.489], [4.316, 5.852, 12.846], [7.445, 2.252, 6.995], [2.523, 2.414, 11.417], [2.158, 2.069, 6.766], [5.524, 10.092, 11.2], [2.629, 6.923, 6.384], [9.905, 1.638, 11.692], [1.363, 6.406, 8.712], [0.906, 7.38, 11.084], [7.486, 5.762, 8.946], [6.693, 7.176, 8.832], [5.198, 10.013, 6.308], [8.082, 0.356, 10.042], [8.448, 8.192, 6.745], [7.781, 5.083, 10.372], [8.969, 5.495, 12.608], [10.499, 6.681, 6.344], [5.989, 3.708, 5.621], [4.678, 3.632, 11.535], [10.465, 5.014, 10.489], [3.377, 1.341, 7.561], [10.225, 8.748, 13.109], [1.363, 6.176, 7.084], [0.05, 2.484, 14.542], [5.959, 2.256, 6.371], [4.478, 0.768, 11.653], [1.162, 3.162, 7.447], [6.44, 9.789, 7.329], [9.142, 3.062, 11.541], [1.22, 6.001, 10.269], [8.857, 0.42, 11.457], [8.837, 1.728, 7.592], [5.156, 6.067, 6.252], [8.263, 9.516, 9.148], [6.666, 4.734, 7.991], [5.213, 7.354, 9.449], [9.984, 5.464, 13.862], [4.788, 8.552, 5.705], [7.181, 3.158, 14.073], [4.933, 6.01, 10.293], [4.737, 2.256, 7.471], [6.499, 0.466, 10.262], [1.644, 3.34, 9.003], [6.424, 5.077, 6.397], [3.98, 2.246, 12.092], [9.335, 2.29, 15.58], [2.973, 4.686, 14.796], [0.09, 4.003, 14.022], [8.926, 6.031, 8.262], [8.643, 1.626, 9.199], [3.774, 10.405, 6.977], [4.067, 5.885, 14.455], [9.082, 4.642, 11.236], [4.245, 7.67, 8.209], [7.83, 5.786, 5.897], [5.084, 8.707, 10.426], [1.404, 4.589, 6.761], [0.746, 6.431, 13.57], [0.93, 7.755, 12.649], [8.938, 6.659, 6.751], [8.978, 0.225, 6.979], [10.492, 1.541, 13.21], [2.813, 1.052, 9.059], [2.553, 5.314, 10.918], [1.883, 2.04, 9.995], [0.494, 1.396, 10.499], [4.1, 5.162, 11.4], [6.368, 9.641, 12.539], [8.029, 9.513, 7.537], [9.863, 4.269, 18.732], [9.516, 1.466, 24.084], [4.268, 9.299, 22.983], [0.769, 7.86, 24.508], [6.017, 1.464, 24.085], [0.912, 3.165, 19.18], [9.516, 6.715, 24.083], [4.203, 9.585, 20.778], [2.518, 8.182, 22.691], [7.766, 9.302, 22.986], [2.518, 6.712, 24.08], [4.246, 4.261, 20.817], [0.764, 5.419, 24.45], [0.767, 4.048, 22.982], [9.585, 5.488, 20.275], [7.762, 5.422, 24.457], [2.504, 0.442, 20.326], [9.596, 9.667, 18.798], [7.768, 2.614, 24.51], [0.767, 9.547, 20.899], [6.017, 2.934, 22.695], [8.474, 10.175, 14.833], [7.768, 7.863, 24.511], [4.266, 7.86, 24.509], [7.766, 4.052, 22.985], [7.237, 4.007, 16.584], [7.88, 8.456, 18.648], [5.988, 0.449, 20.395], [7.779, 9.367, 20.765], [2.517, 2.932, 22.69], [4.265, 2.611, 24.509], [4.066, 8.31, 18.927], [7.762, 0.172, 24.459], [9.505, 0.213, 22.5], [5.37, 5.614, 15.319], [2.342, 7.13, 18.803], [0.77, 2.61, 24.508], [2.513, 0.208, 22.498], [2.573, 5.763, 20.352], [7.779, 4.65, 20.841], [2.38, 9.582, 18.872], [4.166, 3.002, 19.02], [4.377, 9.209, 13.629], [3.887, 2.298, 13.735], [7.732, 1.45, 20.295], [0.768, 9.298, 22.982], [9.516, 8.187, 22.695], [6.012, 0.211, 22.499], [0.764, 0.169, 24.452], [4.267, 4.049, 22.982], [2.514, 5.458, 22.497], [4.277, 1.628, 20.58], [6.008, 9.552, 18.875], [6.017, 6.712, 24.084], [6.011, 5.461, 22.497], [5.957, 5.49, 20.375], [4.338, 6.854, 20.376], [0.794, 6.76, 20.728], [4.268, 0.169, 24.454], [5.502, 4.563, 18.594], [6.018, 8.185, 22.695], [2.498, 1.842, 18.784], [9.505, 5.462, 22.498], [6.19, 5.825, 17.11], [9.335, 0.35, 20.431], [9.517, 2.936, 22.695], [2.517, 1.463, 24.082], [0.717, 8.27, 19.352], [4.267, 5.418, 24.453], [7.911, 7.013, 16.858], [4.42, 10.184, 16.88], [6.891, 6.783, 19.216], [8.956, 6.938, 15.994], [1.488, 2.355, 15.356], [9.141, 5.872, 15.183], [2.303, 8.514, 12.987], [9.459, 7.166, 19.115], [0.498, 1.533, 20.276], [0.821, 4.25, 20.86], [5.732, 9.28, 13.682], [3.106, 2.999, 15.172], [10.026, 9.342, 14.766], [4.921, 7.29, 17.5], [6.426, 1.312, 15.951], [3.356, 8.344, 13.825], [2.531, 4.366, 18.866], [7.555, 2.719, 15.551], [9.838, 8.013, 15.941], [3.4, 7.33, 14.741], [3.904, 2.879, 16.592], [5.636, 1.556, 18.508], [7.413, 9.622, 15.497], [7.379, 9.626, 16.886], [0.747, 10.209, 15.254], [5.836, 0.306, 17.268], [6.384, 9.01, 14.853]]}, "structure_after_r2SCAN": {"cell_angstrom": [10.5, 10.5, 30.0], "elements": "Si O O O O O O Si O Si O O Si O Si Si O O O O O O O Si O Si Si Si O Si O O Si O Si O O O Si Si O O O O O O Si Si O O O O O O Si Si O O O O O Si Si O O O O Si O Si O Si O Hf Hf O Hf Hf Hf O O Hf Hf O O Hf Hf O Hf O O O O O O O Hf O Hf Hf O O O Hf O O O O O O Hf O O Hf O O O Hf O O O Hf O O O Hf O Hf O O O O O O O Hf Hf O Hf Hf O O O O B O O O O O O B V V O O B O V O O O O B O O V O", "tags": "000101010101000101100110101010011100000101101001111000110010110010111110122221212221221211212122211112212211221111111222222112211121212112212111111111111111111111111111", "positions_angstrom": [[4.192, 7.309, 6.611], [10.113, 2.678, 7.287], [5.676, 0.878, 5.489], [4.274, 5.772, 12.785], [7.445, 2.252, 6.995], [2.507, 2.4, 11.418], [2.158, 2.069, 6.766], [5.524, 10.092, 11.155], [2.629, 6.923, 6.384], [9.9, 1.604, 11.673], [1.363, 6.406, 8.712], [0.922, 7.334, 11.092], [7.486, 5.762, 8.946], [6.693, 7.176, 8.832], [5.198, 10.013, 6.308], [8.07, 0.357, 10.03], [8.448, 8.192, 6.745], [7.786, 5.076, 10.372], [9.018, 5.452, 12.607], [10.499, 6.681, 6.344], [5.989, 3.708, 5.621], [4.684, 3.588, 11.416], [10.459, 4.983, 10.458], [3.377, 1.341, 7.561], [10.226, 8.618, 13.159], [1.363, 6.176, 7.084], [0.1, 2.39, 14.505], [5.959, 2.256, 6.371], [4.454, 0.742, 11.595], [1.162, 3.162, 7.447], [6.44, 9.789, 7.329], [9.155, 3.035, 11.534], [1.215, 5.967, 10.253], [8.841, 0.399, 11.443], [8.837, 1.728, 7.592], [5.156, 6.067, 6.252], [8.263, 9.516, 9.148], [6.666, 4.734, 7.991], [5.213, 7.354, 9.449], [10.051, 5.37, 13.844], [4.788, 8.552, 5.705], [7.36, 3.036, 14.012], [4.93, 5.996, 10.26], [4.737, 2.256, 7.471], [6.483, 0.479, 10.214], [1.644, 3.34, 9.003], [6.424, 5.077, 6.397], [3.992, 2.227, 12.021], [9.436, 2.193, 15.601], [2.958, 4.615, 14.776], [0.153, 3.904, 13.977], [8.926, 6.031, 8.262], [8.643, 1.626, 9.199], [3.774, 10.405, 6.977], [4.065, 5.795, 14.392], [9.088, 4.613, 11.224], [4.245, 7.67, 8.209], [7.83, 5.786, 5.897], [5.082, 8.699, 10.414], [1.404, 4.589, 6.761], [0.822, 6.328, 13.552], [0.957, 7.678, 12.661], [8.938, 6.659, 6.751], [8.978, 0.225, 6.979], [10.501, 1.454, 13.18], [2.813, 1.052, 9.059], [2.547, 5.257, 10.86], [1.872, 2.031, 9.987], [0.49, 1.371, 10.48], [4.092, 5.115, 11.328], [6.404, 9.665, 12.474], [8.029, 9.513, 7.537], [9.756, 4.048, 18.54], [9.39, 1.185, 23.906], [4.142, 9.019, 22.805], [0.643, 7.58, 24.329], [5.891, 1.184, 23.906], [0.788, 2.914, 18.97], [9.39, 6.435, 23.905], [4.095, 9.314, 20.62], [2.392, 7.902, 22.512], [7.64, 9.022, 22.808], [2.391, 6.432, 23.902], [4.123, 3.99, 20.642], [0.638, 5.139, 24.271], [0.641, 3.768, 22.803], [9.458, 5.222, 20.101], [7.636, 5.141, 24.278], [2.379, 0.189, 20.142], [9.498, 9.426, 18.641], [7.642, 2.334, 24.332], [0.651, 9.28, 20.719], [5.891, 2.654, 22.517], [8.55, 10.082, 14.855], [7.642, 7.583, 24.332], [4.14, 7.58, 24.331], [7.64, 3.771, 22.806], [7.284, 3.887, 16.522], [7.761, 8.259, 18.548], [5.853, 0.215, 20.228], [7.656, 9.1, 20.575], [2.391, 2.652, 22.511], [4.139, 2.331, 24.33], [3.956, 8.035, 18.815], [7.636, -0.108, 24.281], [9.379, -0.068, 22.321], [5.393, 5.445, 15.185], [2.233, 6.866, 18.647], [0.643, 2.33, 24.33], [2.386, -0.072, 22.32], [2.44, 5.489, 20.182], [7.657, 4.379, 20.659], [2.293, 9.329, 18.697], [4.047, 2.772, 18.854], [4.431, 9.107, 13.525], [3.972, 2.298, 13.664], [7.622, 1.178, 20.15], [0.642, 9.018, 22.804], [9.39, 7.906, 22.517], [5.886, -0.069, 22.32], [0.638, -0.111, 24.273], [4.141, 3.769, 22.804], [2.388, 5.177, 22.319], [4.144, 1.363, 20.411], [5.831, 9.356, 18.678], [5.891, 6.432, 23.905], [5.885, 5.18, 22.319], [5.837, 5.232, 20.208], [4.207, 6.575, 20.236], [0.67, 6.493, 20.55], [4.141, -0.111, 24.276], [5.387, 4.348, 18.426], [5.892, 7.905, 22.517], [2.392, 1.597, 18.607], [9.379, 5.181, 22.32], [6.139, 5.646, 17.004], [9.239, 0.105, 20.267], [9.391, 2.656, 22.517], [2.391, 1.182, 23.903], [0.598, 8.0, 19.176], [4.141, 5.138, 24.275], [7.84, 6.87, 16.732], [4.382, 10.179, 16.551], [6.758, 6.563, 19.079], [8.955, 6.802, 15.964], [1.56, 2.219, 15.263], [9.227, 5.738, 15.181], [2.31, 8.466, 13.0], [9.318, 6.928, 18.99], [0.387, 1.279, 20.089], [0.696, 3.973, 20.673], [5.782, 9.222, 13.594], [3.144, 2.925, 15.093], [10.067, 9.206, 14.818], [4.832, 7.094, 17.346], [6.523, 1.196, 15.867], [3.402, 8.268, 13.782], [2.397, 4.119, 18.679], [7.646, 2.598, 15.51], [9.847, 7.875, 15.981], [3.455, 7.257, 14.7], [3.939, 2.758, 16.508], [5.551, 1.372, 18.37], [7.447, 9.522, 15.439], [7.342, 9.487, 16.815], [0.805, 10.059, 15.284], [5.785, 0.159, 17.108], [6.442, 8.926, 14.746]]}, "run_times": ["melt and quench of 2 cells with the learned potential PET-MAD, 64 runs (168 atoms): 3,073 to 8,856 s each on 4 vCPUs (AMD EPYC, Intel Xeon).", "r²SCAN relaxation, 128 runs (168 atoms): 133 to 904 s each on 16 vCPUs (AMD EPYC, Intel Xeon).", "HSE06 single point, 4 runs (168 atoms): 426 to 1,150 s each on 16 vCPUs (AMD EPYC, Intel Xeon)."]}